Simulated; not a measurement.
{"formula": "AcNiRhO6", "space_group": "P312", "property": "band gap", "method": {"name": "HSE06, without phonons or spin–orbit coupling", "program": "dft", "known_error": "In our one test on a magnet of a 4d or 5d metal HSE06's gap was about 2 eV wider than the measured one, and in 44 magnetic insulators of 3d metals it missed by 0.7 eV on average."}, "notes": ["Whether the gap is direct is judged in the zone of the magnetic cell, which is twice as large as the crystal's primitive cell and folds its bands.", "If this gap lies between the filled and the empty d levels of Ni, HSE06 may overstate it, since in pyrite it sets such levels over 1 eV farther apart than GW does (Zhang and Jiang, 2021, Front. Chem. 9, 747972).", "Spin–orbit coupling, which is left out, may change this gap.", "An atomic sphere holds only a third to three quarters of a 4d or 5d ion's spin.", "The remaining notes are on the crystal's structure and ground state.", "The magnetic orders were compared without spin–orbit coupling, which is strong on Rh, and can change which is lowest.", "r²SCAN+U can choose the wrong magnetic order, or give one to a crystal that really has none."], "caution": "Some of these results are doubtful; see the notes after them.", "structure": {"cell": {"a": 5.045, "c": 5.356}, "sites": [["Ni", "1a", 0, 0, 0], ["Rh", "1c", "1/3", "2/3", 0], ["Ac", "1f", "2/3", "1/3", 0.5], ["O", "6l", 0.0405, 0.3211, 0.1989]], "relaxed_in": "r²SCAN+U (U = 2.4 eV on Ni)", "starting_structure": "a calculated one from the Alexandria database"}, "values": {"band_gap_eV": 1.61, "gap_type": "indirect", "least_direct_gap_eV": 1.72, "band_gap_with_spin_orbit_eV": null, "sizes_of_the_largest_moments_within_atomic_spheres_μB": {"Rh": 0.94, "O": 0.13}}, "ground_state": {"method": "r²SCAN+U", "program": "dft", "energy_above_hull_meV_per_atom": 81, "band_gap_eV": 0.46, "band_gap_with_spin_orbit_eV": 0.4, "magnetic_order": "antiferromagnetic"}, "notes_on_the_results": {"notes": ["HSE06 can hold up moments and open a false gap in a compound of a 4d or 5d metal that is really a metal, as many ruthenates and molybdates are.", "HSE06 with spin–orbit coupling isn't set up here for magnets. The change that the coupling makes in r²SCAN+U would leave a gap of 1.55 eV, but what it does to this partly filled shell there needn't hold in HSE06."]}, "run_times": {"this_property": ["HSE06 single point with band energies (18 atoms, 32 k-points, bands at 3 k-points, spin-polarised): 86 s on 32 vCPUs (Intel Xeon)."]}}